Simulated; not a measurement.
{"film": "amorphous AlN", "gas": "He", "method": "Plane-wave PAW DFT in VASP 6.6.1, at Γ, in fixed periodic cells with one neutral molecule or atom of the gas. The learned potential PET-MAD-S 1.6, with D3, proposed the sites and paths, and chose the optimiser's steps. Any structure here was then relaxed on r²SCAN+rVV10's own forces, with a cutoff of 400 eV and VASP's standard PAW datasets for most non-metals. Those settings also gave the vibrations, and leave multiple bonds such as N₂'s about 1% too long. Energies are single points at those structures, with more accurate datasets and a cutoff of 600 eV, in r²SCAN+rVV10, rev-vdW-DF2, PBE0-D3(BJ) and r²SCAN. The last lacks long-range dispersion, and any of them may prefer another site or path than the first's. Spin is assumed to be absent. Energies have no zero-point or thermal term, unless they say so.", "cells": "The film is modelled by 6 periodic cells, with no surface, which were chosen from 12 for a low energy and a wide gap. First the learned potential PET-MAD-S 1.6 quenched them from the melt at a median of about 100 K/ps, with springs to keep hot anions from pairing. r²SCAN, in an earlier build of our DFT code, then aged each by keeping whichever of over 100 local disturbances lowered it, and r²SCAN+rVV10 relaxed it to zero stress. This case tried 5 of them, with their atoms relaxed again in VASP.", "check_against_measurements": "This case has no verdict of its own. r²SCAN+rVV10's medians, with zero-point energy, were compared with measurements by marks that were set beforehand. Plain, melt-quenched amorphous SiO₂ passes, against silica glass. For He, Ne, H₂, O₂, Ar and N₂ the barriers to diffusion are off by 0.11 eV (14%) on average, and the permeabilities, at 200 to 1,000 °C, by a factor of 5. With Kr too, the permeabilities' activation energies are off by 0.16 eV (19%). Ar's barriers are too high, and O₂'s and N₂'s too low. SiO₂ of ordinary density that was built by bond switching is too open: its permeabilities are about 30 times too high, and their activation energies just miss their mark of 25%. A looser set of four barriers to diffusion, whose real films may differ from these cells, is off by 44%, and misses its mark of 35%. He's in amorphous ZrSiO₄ is within 1%, and water's is too low by under 10% in SiO₂ and by about a quarter in porous SiCOH, but H₂'s in hydrogenated carbon is six times too high. Against membranes that probably have pores or defects, with no mark, the activation energies of He and H₂ in SiC:H are six to eight times too high, and in the most methylated SiCOH, He's is about 20% too high and CO₂'s a third of the measured one. So a deposited film may pass a gas far more easily than these cells do.", "known_errors": "These are of the barrier to permeation in r²SCAN+rVV10, with percentages of the values' mean size. A case's cells scatter by 0.42 eV (37%) on average, as a standard deviation, so a median of five is itself rough. In cells of 22 films, nearly all of light elements, eight k-points or single points in a second code (our DFT code) each moved it by under 0.01 eV (under 1%) on average. Relaxing at the final settings moved it by 0.02 eV (1%), mostly through one cell that fell by a fifth. In the learned potential, eight copies of the cell with one molecule lowered it by 0.04 eV (3%) on average, and by up to 0.12 eV, in the 20 that converged. A harder search from another seed gave the same value, to 0.03 eV, in 24 of 28 cells, a lower one in two, a higher one in one, and no path in one. ", "film_alone": {"atoms_in_a_cell": {"Al": 54, "N": 54}, "density_g_per_cm3": 3.12, "median_gap_at_Γ_eV": {"r²SCAN+rVV10": 2.69, "rev-vdW-DF2": 2.27, "PBE0-D3(BJ)": 4.21, "r²SCAN": 2.74}}, "definitions": "A cell's path is the lowest that was found on which the gas can go on without end, in any one direction, through the periodic film. A window is a narrow place between two voids, and a top is a maximum of the energy along a path. The barrier to permeation is the highest top's energy minus the free gas's, and is negative where the whole path lies below that. The barrier to diffusion is that top's energy minus the cell's lowest site's, for a gas that has come to equilibrium among the sites. The gas has to stay whole, with no new covalent bond, though it may bind to a metal's ion, and H₂O, NH₃, HF and H₂ to any cation. Nothing here includes pinholes, cracks, grain boundaries, pores wider than a cell or transport after a reaction, any of which can carry far more in a real film. The potential searched the windows, dropping any hop in which the gas reacts, and it alone shows that a path joins up. DFT converged those of its tops that could be the highest, and their rivals, and then relaxed to both sides of the highest. A ring is a loop of the film's bonds at that top. The gas is followed in straight lines from the top to the minima on both sides, and may cross the smallest ring well before or after the top, which counts only if that ring is still whole. A larger ring is also named if one was found around the gas at the top. A top's lowest vibration is taken for the one along the path, and is left out. The gas's vibrations are harmonic, with the film held. One whose force constant is negative or under 0.05 eV/Å² is listed as soft, and is raised to that wherever it's used. The film's strain energy is that of its atoms as they stand, with the gas taken away, minus the relaxed film's. Two of the film's atoms count as bonded up to 0.33 Å beyond their covalent radii's sum, but not a metal to a metal, Si or Ge, nor two cations that only share an edge. A bond is listed as broken or made only if their distance also changes by more than 0.5 Å.", "cells_with_a_value": 5, "doubts": ["Some of these results are doubtful; see the notes after them."], "median_barrier_to_permeation_eV": {"r²SCAN+rVV10": 2.44, "rev-vdW-DF2": 2.47, "PBE0-D3(BJ)": 2.34, "r²SCAN": 2.49}, "methods_with_dispersion_agree_on_that": {"on_the_sign": true, "spread_eV": 0.13, "as_a_percent_of_r²SCAN+rVV10's": 5}, "median_barrier_to_diffusion_eV": {"r²SCAN+rVV10": 1.86, "rev-vdW-DF2": 1.88, "PBE0-D3(BJ)": 1.82, "r²SCAN": 1.84}, "r²SCAN+rVV10's_medians_with_the_gas's_zero-point_energy_eV": {"permeation": 2.53, "diffusion": 1.89}, "rough_permeability": {"about": "By transition-state theory at each cell's highest top alone: (kT/h) × (q_top/q_gas) × exp(−E/kT) × L²/(3V) ÷ RT. E is the barrier to permeation with no zero-point energy, L the path's repeat and V the cell's volume. q_top is the partition function of the gas's vibrations there, less the lowest, and q_gas the free ideal gas's in a unit volume, both from the bottoms of their wells. Every method takes r²SCAN+rVV10's vibrations. For a dilute gas, the flux through a film is this times the difference in pressure, divided by the thickness. It leaves out other paths and tops, tunnelling, the film's own motion and any change in the film on heating. It's therefore uncertain by a power of ten at best, and by many where the barrier is high, the film is cold or the cells differ.", "median_log10_of_mol_per_m_s_Pa": {"25 °C": {"r²SCAN+rVV10": -55.7, "rev-vdW-DF2": -56.1, "PBE0-D3(BJ)": -54.2, "r²SCAN": -56.5}, "200 °C": {"r²SCAN+rVV10": -40.1, "rev-vdW-DF2": -40.3, "PBE0-D3(BJ)": -39.1, "r²SCAN": -40.6}, "400 °C": {"r²SCAN+rVV10": -32.2, "rev-vdW-DF2": -32.4, "PBE0-D3(BJ)": -31.6, "r²SCAN": -32.6}}, "r²SCAN+rVV10's_in_each_cell": {"25 °C": [-51.4, -59.6, -58.7, -55.0, -55.7], "200 °C": [-37.4, -42.5, -41.9, -39.6, -40.1], "400 °C": [-30.3, -33.9, -33.4, -31.8, -32.2]}}, "by_cell": {"cell 1": {"search": "The potential tried 72 windows and relaxed 49 hops among 31 sites, in 15,950 force calls. The path repeats after 10.3 Å. DFT was run at 1 of its 6 tops, and at 2 of rival paths.", "highest_top": {"energy_above_the_free_gas_eV": {"r²SCAN+rVV10": 2.18, "rev-vdW-DF2": 2.28, "PBE0-D3(BJ)": 2.1, "r²SCAN": 2.23}, "r²SCAN+rVV10": {"it_is": "a converged saddle", "zero-point_energy_above_the_free_gas's_eV": 0.09, "gas's_wavenumbers_per_cm": [590, 910], "nearest_contacts_Å": "He···Al 1.82, He···N 2.01, He···Al 2.03, He···N 2.10, He···N 2.21, He···Al 2.32", "gas's_Bader_charge": -0.1, "from_its_centre_to_the_untouched_film's_nearest_atom_Å": 1.69, "film's_largest_move_Å": "N 0.16", "film's_strain_energy_eV": 0.26, "film's_bonds_changed": "none", "film's_atoms_within_4_Å_of_that_centre": "Al 1.54 -0.90 0.37; N -0.96 -0.63 -1.65; Al -2.00 0.28 -0.23; N 1.48 0.60 1.36; N -1.10 1.90 0.28; Al -0.01 1.52 1.75; N 0.17 -2.31 0.48; N 2.22 -0.63 -1.31; Al 0.76 -0.16 -2.55; Al -0.87 -2.39 -1.10; Al -0.12 2.59 -1.16; N -2.42 -1.03 1.11; Al -1.08 -2.11 1.77; N 1.01 1.81 -2.36; N -1.06 0.97 3.19; Al 1.97 -0.46 2.89; N 2.58 -1.77 1.65; Al -2.56 0.09 2.66; Al -1.68 -0.63 -3.35; Al 3.04 1.57 1.66; Al 2.29 -2.39 -1.96; N -3.67 1.07 -0.55; Al 1.70 -3.30 1.12; Al 3.74 0.48 -1.02; N 0.55 3.02 2.54"}}, "barrier_to_diffusion_eV": {"r²SCAN+rVV10": 1.59, "rev-vdW-DF2": 1.65, "PBE0-D3(BJ)": 1.55, "r²SCAN": 1.58}, "the_step_across_that_top_in_r²SCAN+rVV10": {"gas's_move_Å": 4.6, "film's_largest_move_Å": 0.3, "smallest_ring_found_that_the_gas_passes_through": "Al₄N₄", "top_above_the_minima_on_its_two_sides,_at_the_relaxations'_settings_eV": [1.21, 0.78]}}, "cell 2": {"search": "The potential tried 74 windows and relaxed 67 hops among 42 sites, in 23,737 force calls. The path repeats after 10.5 Å. DFT was run at 1 of its 10 tops, and at 5 of rival paths.", "highest_top": {"energy_above_the_free_gas_eV": {"r²SCAN+rVV10": 2.67, "rev-vdW-DF2": 2.73, "PBE0-D3(BJ)": 2.52, "r²SCAN": 2.7}, "r²SCAN+rVV10": {"it_is": "a converged saddle", "zero-point_energy_above_the_free_gas's_eV": 0.09, "gas's_wavenumbers_per_cm": [530, 930], "nearest_contacts_Å": "He···Al 2.00, He···N 2.04, He···N 2.07, He···Al 2.24, He···N 2.30, He···Al 2.34", "gas's_Bader_charge": -0.09, "from_its_centre_to_the_untouched_film's_nearest_atom_Å": 1.26, "film's_largest_move_Å": "Al 0.95", "film's_strain_energy_eV": 0.91, "film's_bonds_changed": {"broken": {"Al–N": 1}, "made": {"Al–N": 1}}, "film's_atoms_within_4_Å_of_that_centre": "Al -1.64 0.55 1.01; N 1.90 0.59 -0.43; N -1.40 -1.25 0.86; Al 1.40 -0.73 -1.59; N -0.96 2.08 0.12; Al 0.84 2.08 -0.64; Al -1.58 -1.40 -1.03; N 0.22 -2.07 -1.20; Al 0.04 -2.45 0.66; N 1.46 -1.70 1.53; N -2.20 0.07 -1.84; Al 2.76 -0.25 1.14; Al -2.22 1.85 -1.35; N 1.00 -0.18 -3.37; N -1.92 1.33 2.66; Al -2.73 -1.72 1.95; Al -1.45 3.02 1.80; N 3.17 -1.19 -1.96; Al 3.73 0.52 -1.22; N 1.84 3.52 0.00; N 0.97 2.84 -2.60"}}, "barrier_to_diffusion_eV": {"r²SCAN+rVV10": 2.41, "rev-vdW-DF2": 2.43, "PBE0-D3(BJ)": 2.3, "r²SCAN": 2.39}, "the_step_across_that_top_in_r²SCAN+rVV10": {"gas's_move_Å": 5.1, "film's_largest_move_Å": 0.7, "smallest_ring_found_that_the_gas_passes_through": "Al₄N₄", "top_above_the_minima_on_its_two_sides,_at_the_relaxations'_settings_eV": [1.31, 1.88]}}, "cell 3": {"search": "The potential tried 74 windows and relaxed 46 hops among 31 sites, in 18,576 force calls. The path repeats after 10.6 Å. DFT was run at 3 of its 6 tops, and at 7 of rival paths.", "highest_top": {"energy_above_the_free_gas_eV": {"r²SCAN+rVV10": 2.64, "rev-vdW-DF2": 2.66, "PBE0-D3(BJ)": 2.53, "r²SCAN": 2.69}, "r²SCAN+rVV10": {"it_is": "a converged saddle", "zero-point_energy_above_the_free_gas's_eV": 0.07, "gas's_wavenumbers_per_cm": [260, 910], "nearest_contacts_Å": "He···N 2.02, He···Al 2.07, He···N 2.13, He···Al 2.18, He···Al 2.45, He···Al 2.48", "gas's_Bader_charge": -0.08, "from_its_centre_to_the_untouched_film's_nearest_atom_Å": 1.12, "film's_largest_move_Å": "Al 1.06", "film's_strain_energy_eV": 1.16, "film's_bonds_changed": {"broken": {"Al–N": 1}}, "film's_atoms_within_4_Å_of_that_centre": "N -1.63 -0.93 -0.75; Al 1.95 -0.58 -0.40; N 1.80 1.08 0.33; Al 1.08 0.15 1.89; Al -1.68 0.84 -1.58; Al -1.97 -0.98 1.14; N -0.63 -0.41 2.40; Al 1.09 2.37 -0.81; N -0.82 2.46 -0.91; N 2.00 -1.37 1.30; N 1.59 -0.67 -2.19; Al -0.90 -2.70 -1.29; Al -1.78 1.09 2.78; N -3.11 0.43 1.57; N -1.05 0.49 -3.32; N 0.76 -3.37 -0.68; Al 1.36 -3.13 1.12; Al -0.56 3.55 0.69; Al 0.26 -0.78 -3.56; Al 1.97 -2.51 -1.93; N -0.92 2.74 2.38; N 2.00 1.26 3.04; Al -3.13 -1.62 -1.60; Al 3.26 1.56 1.42; Al 2.79 0.68 -2.69; N -0.40 -2.48 -3.09; N 2.31 2.43 -2.17; N -3.57 1.25 -1.27"}}, "barrier_to_diffusion_eV": {"r²SCAN+rVV10": 2.25, "rev-vdW-DF2": 2.28, "PBE0-D3(BJ)": 2.2, "r²SCAN": 2.24}, "the_step_across_that_top_in_r²SCAN+rVV10": {"gas's_move_Å": 2.6, "film's_largest_move_Å": 1.1, "smallest_ring_found_that_the_gas_passes_through": "Al₄N₄", "larger_ring_found_around_the_gas_at_the_top": "Al₅N₅", "top_above_the_minima_on_its_two_sides,_at_the_relaxations'_settings_eV": [1.54, 0.18]}}, "cell 4": {"search": "The potential tried 71 windows and relaxed 30 hops among 38 sites, in 11,249 force calls. The path repeats after 15.1 Å. DFT was run at 2 of its 7 tops, and at 1 of rival paths.", "highest_top": {"energy_above_the_free_gas_eV": {"r²SCAN+rVV10": 2.4, "rev-vdW-DF2": 2.47, "PBE0-D3(BJ)": 2.32, "r²SCAN": 2.45}, "r²SCAN+rVV10": {"it_is": "a converged saddle", "zero-point_energy_above_the_free_gas's_eV": 0.1, "gas's_wavenumbers_per_cm": [620, 980], "nearest_contacts_Å": "He···Al 1.80, He···N 1.95, He···N 2.02, He···N 2.19, He···Al 2.32, He···Al 2.52", "gas's_Bader_charge": -0.1, "from_its_centre_to_the_untouched_film's_nearest_atom_Å": 1.69, "film's_largest_move_Å": "Al 0.72", "film's_strain_energy_eV": 0.39, "film's_bonds_changed": {"broken": {"Al–N": 1}, "made": {"Al–N": 1}}, "film's_atoms_within_4_Å_of_that_centre": "Al 1.18 -1.25 0.56; N -0.98 1.61 0.52; N -0.07 -1.81 -0.91; N 2.05 0.45 0.64; Al 0.83 1.94 0.95; Al -1.83 -1.72 -0.24; Al -0.08 -0.65 -2.59; N 0.39 -1.38 2.27; Al 2.30 1.09 -1.16; Al -2.64 0.97 0.60; N 1.47 0.34 -2.64; Al -1.26 -0.68 2.79; N -2.67 -0.95 1.36; Al -1.42 3.06 -0.43; N 1.96 2.88 -0.32; N 2.39 -2.66 0.95; N -1.43 0.51 -3.41; N -2.92 -1.69 -1.75; Al -3.00 0.06 -2.47; N -0.52 3.28 -2.02; Al 0.19 -3.39 -1.96; N -3.63 1.14 -1.05; N 0.89 2.82 2.64"}}, "barrier_to_diffusion_eV": {"r²SCAN+rVV10": 1.86, "rev-vdW-DF2": 1.88, "PBE0-D3(BJ)": 1.82, "r²SCAN": 1.84}, "the_step_across_that_top_in_r²SCAN+rVV10": {"gas's_move_Å": 2.5, "film's_largest_move_Å": 0.3, "smallest_ring_found_that_the_gas_passes_through": "Al₄N₄", "top_above_the_minima_on_its_two_sides,_at_the_relaxations'_settings_eV": [1.13, 0.32]}}, "cell 5": {"search": "The potential tried 72 windows and relaxed 21 hops among 32 sites, in 9,764 force calls. The path repeats after 10.5 Å. DFT was run at 2 of its 8 tops, and at 1 of rival paths.", "highest_top": {"energy_above_the_free_gas_eV": {"r²SCAN+rVV10": 2.44, "rev-vdW-DF2": 2.45, "PBE0-D3(BJ)": 2.34, "r²SCAN": 2.49}, "r²SCAN+rVV10": {"it_is": "a converged saddle", "zero-point_energy_above_the_free_gas's_eV": 0.09, "gas's_wavenumbers_per_cm": [540, 970], "nearest_contacts_Å": "He···Al 1.96, He···N 2.00, He···N 2.02, He···N 2.20, He···Al 2.21, He···Al 2.25", "gas's_Bader_charge": -0.09, "from_its_centre_to_the_untouched_film's_nearest_atom_Å": 1.82, "film's_largest_move_Å": "N 0.21", "film's_strain_energy_eV": 0.41, "film's_bonds_changed": "none", "film's_atoms_within_4_Å_of_that_centre": "Al -1.09 -1.26 1.04; N 0.74 1.82 -0.40; N -0.01 -1.99 -0.33; N -1.48 0.67 1.49; Al -0.86 1.99 0.44; Al 2.12 0.72 0.22; Al 0.93 -1.23 -1.83; Al -0.35 1.66 -1.98; N -2.04 1.41 -1.09; N 2.50 -0.35 -1.25; Al -2.91 0.39 0.32; N 2.15 0.39 2.08; N 0.46 0.36 -2.99; N -0.22 -1.60 2.67; N -2.92 -1.49 0.43; Al 0.76 -0.11 3.25; Al -1.02 -2.76 -1.65; Al 2.29 0.80 -2.77; Al 2.02 3.05 -0.71; Al 0.82 -3.76 -0.11; Al -2.07 0.90 3.22; N 0.47 -2.58 -2.98; N -1.09 3.77 0.60"}}, "barrier_to_diffusion_eV": {"r²SCAN+rVV10": 1.78, "rev-vdW-DF2": 1.76, "PBE0-D3(BJ)": 1.75, "r²SCAN": 1.78}, "the_step_across_that_top_in_r²SCAN+rVV10": {"gas's_move_Å": 5.6, "film's_largest_move_Å": 0.1, "smallest_ring_found_that_the_gas_passes_through": "Al₄N₄", "top_above_the_minima_on_its_two_sides,_at_the_relaxations'_settings_eV": [1.66, 1.45]}}}, "notes_on_the_results": {"doubts": ["At cell 4's highest top, the film has settled 0.15 eV below its first form, even with the gas taken out, so that energy counts from the settled film."]}, "run_times": ["r²SCAN+rVV10 relaxation and vibrations of the free gas, in VASP (1 atoms): 45 s on 16 vCPUs (AMD EPYC).", "single points in r²SCAN+rVV10, then rev-vdW-DF2, then r²SCAN, then PBE0-D3(BJ), in VASP, 17 runs (1 to 109 atoms): 185 to 1,229 s each on 16 vCPUs (AMD EPYC, Intel Xeon).", "r²SCAN+rVV10 relaxation of the film alone, in VASP, 10 runs (108 atoms): 91 to 406 s each on 16 vCPUs (AMD EPYC, Intel Xeon).", "the search for sites and paths with the learned potential PET-MAD-S 1.6, 5 runs (109 atoms): 1,366 to 2,516 s each on 16 vCPUs (AMD EPYC, Intel Xeon).", "r²SCAN+rVV10 relaxation of the gas at a site, in VASP, 14 runs (109 atoms): 100 to 177 s each on 16 vCPUs (AMD EPYC, Intel Xeon).", "r²SCAN+rVV10 search for the saddle at a top, in VASP, 25 runs (109 atoms): 195 to 426 s each on 16 vCPUs (AMD EPYC, Intel Xeon).", "r²SCAN+rVV10 relaxations from both sides of the highest top, in VASP, 5 runs (109 atoms): 536 to 1,176 s each on 16 vCPUs (AMD EPYC, Intel Xeon).", "single points in r²SCAN+rVV10, in VASP, 10 runs (108 atoms): 170 to 422 s each on 16 vCPUs (AMD EPYC, Intel Xeon).", "r²SCAN+rVV10 vibrations of the gas in the held film, in VASP, 10 runs (109 atoms): 249 to 579 s each on 16 vCPUs (AMD EPYC, Intel Xeon)."]}